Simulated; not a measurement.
{"formula": "BaMgAu4Sn2", "space_group": "R-3m", "property": "band gap", "method": {"name": "HSE06, without phonons or spin–orbit coupling", "program": "dft", "known_error": "In our tests HSE06 closed several narrow gaps, of up to 0.3 eV, and an optical one of 0.75 eV. A zero can also be false where the real crystal has a lower symmetry."}, "structure": {"cell": {"a": 4.737, "c": 29.082}, "sites": [["Ba", "3a", 0, 0, 0], ["Mg", "3b", 0, 0, 0.5], ["Au", "6c", 0, 0, 0.1449], ["Au", "6c", 0, 0, 0.4046], ["Sn", "6c", 0, 0, 0.2425]], "relaxed_in": "r²SCAN", "starting_structure": "a calculated one from the Alexandria database"}, "values": {"band_gap_eV": 0.0, "band_gap_with_spin_orbit_eV": null}, "ground_state": {"method": "r²SCAN", "program": "dft", "energy_above_hull_meV_per_atom": 84, "band_gap_eV": 0.0, "band_gap_with_spin_orbit_eV": 0.0, "magnetic_order": "none"}, "notes_on_the_results": {"notes": ["HSE06 with spin–orbit coupling wasn't run, since so plain a metal would have no gap with it either."]}, "run_times": {"this_property": ["HSE06 single point with band energies (8 atoms, 100 k-points, bands at 6 k-points): 39 s on 16 vCPUs (AMD EPYC)."]}}